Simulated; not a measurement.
{"formula": "Hf3PtC", "space_group": "Cmcm", "property": "electric field gradients and quadrupole couplings", "method": {"name": "r²SCAN", "program": "dft", "known_error": "These runs use's own PAW data, which differ from the ground state's."}, "notes": ["The gradients are for atoms at rest. Vzz is the tensor's principal value of largest size. A coupling is the size of eQVzz/h, for the isotope's tabulated quadrupole moment Q (Stone, IAEA, INDC(NDS)-0833, 2021). A site's number counts its element's sites in the structure's order.", "Spin–orbit coupling is left out, which can move the gradients at and beside Hf and Pt. In our tests it moved some heavy elements' by next to nothing, and Bi's in Bi₂Se₃ by over half.", "We haven't compared a gradient at Pt with measurement, so the known error doesn't cover it."], "caution": "Some of these results are doubtful; see the notes after them.", "structure": {"cell": {"a": 3.321, "b": 11.567, "c": 8.852}, "sites": [["Hf", "4c", 0, 0.0563, 0.25], ["Hf", "8f", 0, 0.3718, 0.0588], ["Pt", "4c", 0, 0.747, 0.25], ["C", "4a", 0, 0, 0]], "relaxed_in": "r²SCAN", "starting_structure": "a calculated one from the Alexandria database"}, "values": {"sites": {"Hf1": {"Vzz_1e21_V_per_m2": -22.7, "asymmetry": 0.93, "isotope": "177Hf", "quadrupole_coupling_size_MHz": 1853, "highest_NQR_line_MHz": 360}, "Hf2": {"Vzz_1e21_V_per_m2": 17.8, "asymmetry": 0.26, "isotope": "177Hf", "quadrupole_coupling_size_MHz": 1447, "highest_NQR_line_MHz": 308}, "Pt": {"Vzz_1e21_V_per_m2": 35.6, "asymmetry": 0.56, "Vzz_axis": "along a"}, "C": {"Vzz_1e21_V_per_m2": -0.31, "asymmetry": 0.82}}}, "ground_state": {"method": "r²SCAN", "program": "dft", "energy_above_hull_meV_per_atom": 0, "magnetic_order": "none"}, "notes_on_the_results": {"notes": ["By Löwdin's projections in the DFT code, Pt's d orbitals hold 8.83 electrons, and dxy + dx²−y² − (dxz + dyz)/2 − dz² is −0.06, with z along the axis of Vzz. These counts move charge from anions to cations, so they compare only between sites with like neighbours, and to about 0.03 electron. A positive imbalance makes Vzz more positive, but uneven p orbitals, which aren't counted, often outweigh it.", "The gradient at Pt is what is left of large parts that cancel.", "At Hf1, Hf2 and C, a coarser mesh of k-points may change the gradient by up to a quarter, or by 0.04 × 10²¹ V/m² where it is small.", "Where the asymmetry is near 1, Vzz's sign and axis say little."]}, "run_times": {"this_property": ["r²SCAN single point with electric field gradients (10 atoms, 2,430 k-points): 94 s on 16 vCPUs (Intel Xeon).", "r²SCAN single point with electric field gradients on a coarser k-mesh as a check (10 atoms, 1,176 k-points): 3.5 min on 4 vCPUs (Intel Xeon).", "r²SCAN single point (10 atoms, 600 k-points): 71 s on 4 vCPUs (AMD EPYC).", "Together these used 44 vCPU-minutes."]}}